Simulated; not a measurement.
{"formula": "K3LaPu2S6", "space_group": "C2/m", "property": "refractive index and optical absorption", "method": {"name": "r²SCAN+rVV10 by independent particles, moved to HSE06's gap, without excitons, local fields, phonons or spin–orbit coupling", "program": "dft", "known_error": "We have no test on magnets, and in our tests on 54 other crystals with direct gaps over 1.2 eV, it missed the refractive index measured below the gap by 3% on average."}, "notes": ["Spin–orbit coupling, which is left out, splits a partly filled f shell, and may change the gap and this spectrum markedly.", "The onsets share the error of HSE06's gap. We have no test on such magnets, and in our tests on four magnetic dioxides of actinides HSE06 missed the measured gap by 0.3 eV on average.", "The remaining notes are on the crystal's structure and ground state.", "A partly filled 5f shell has several states in r²SCAN, and a calculation can end in one that is up to 0.1 eV per atom above the lowest, with another gap and another ranking of the magnetic orders.", "r²SCAN puts the filled 5f levels of plutonium too high and the empty ones too low, so the real gap may be much wider than r²SCAN's.", "r²SCAN+rVV10 can choose the wrong magnetic order, or give one to a crystal that really has none."], "caution": "Some of these results are doubtful; see the notes after them.", "values": {"refractive_index_at_long_wavelengths": 2.13, "electronic_permittivity": 4.52, "refractive_index_at_589_nm": 2.23, "refractive_index_at_589_nm_by_polarisation": {"nearly perpendicular to the ab plane": 2.06, "at 5° from a": 2.29, "along b": 2.32}, "birefringence_at_long_wavelengths": 0.192, "birefringence_at_589_nm": 0.266, "abbe_number": null, "onset_of_direct_absorption_at_1_per_μm_eV": 2.69, "onset_above_band_gap_eV": 0.55, "onset_of_direct_absorption_at_10_per_μm_eV": 3.67, "direct_absorption_at_589_nm_per_μm": 0, "efficiency_of_an_ideal_solar_cell_0.5_μm_thick_by_direct_absorption_percent": 7.3}, "structure": {"cell": {"a": 7.272, "b": 12.514, "c": 7.629, "beta": 108.52}, "sites": [["K", "2a", 0, 0, 0], ["K", "4g", 0, 0.3345, 0], ["La", "2d", 0, 0.5, 0.5], ["Pu", "4h", 0, 0.1668, 0.5], ["S", "4i", 0.2289, 0, 0.7079], ["S", "8j", 0.2396, 0.3295, 0.7084]], "relaxed_in": "r²SCAN+rVV10", "starting_structure": "a calculated one from the Alexandria database"}, "ground_state": {"method": "r²SCAN+rVV10", "program": "dft", "energy_above_hull_meV_per_atom": 1, "magnetic_order": "ferromagnetic", "kind_of_order_is_decided_in_this_method": false}, "notes_on_the_results": {"notes": ["Every transition is moved up by 1.78 eV, which makes the least direct gap 2.51 eV, as in HSE06. The band gap in HSE06 is 2.14 eV, and without phonons nothing is absorbed between the two.", "The transition across r²SCAN+rVV10's least direct gap, at Γ, is forbidden or nearly so: its Kane energy 2|p|²/m is under 0.01 eV. No transition at that point up to 3.0 eV higher has a mean Kane energy of 1 eV.", "Some polarisation reaches 1 per μm at 2.67 eV, and at 2.88 eV all of them do, a spread of 0.21 eV. The first polarisation lies nearly perpendicular to the bc plane and the last nearly perpendicular to the ab plane, 72° apart.", "Up to 10 eV, the mean ε₂, smoothed by 0.1 eV, has peaks of 0.72 at 2.9 eV, 2.0 at 4.7 eV, 5.0 at 6.9 eV and 6.4 at 8.9 eV.", "The mean index rises by 0.1256 from 656 to 486 nm, for an Abbe number of 9.8, which doesn't count, since the crystal absorbs at or near those wavelengths.", "Sunlight (AM1.5G) offers 11.8 mA/cm² above the band gap of 2.14 eV, of which a film 500 nm thick on a mirror, with no reflection at its front, absorbs 4.4 by direct transitions. With only the radiative loss of a perfect absorber with that gap, a film's efficiency would be 7.3%. With so indirect a gap a real film also absorbs with a phonon's help, as silicon does, and could be far more efficient. That is as uncertain as the absorption near the edge.", "The shift exceeds the gap that it corrects, so the strength of the absorption near the edge is uncertain. Where that absorption is strong, the index is uncertain too, even at long wavelengths. In a magnet one shift for all transitions is crude, and those within an ion's own shell, which colour many such crystals, are missing. With Pu, spin–orbit coupling could lower the edge by anything from almost nothing to about 1.2 eV, and no value from this spectrum is corrected for that. If p, d or f levels of Pu form a band edge, spin–orbit coupling mixes them, which can brighten a weak or forbidden transition, though not one that parity forbids, and can shrink the spread between polarisations. r²SCAN+rVV10 misplaces the f levels of La and Pu, so the transitions from or to them are unreliable.", "The remaining notes are on the crystal's structure and ground state.", "The ground state's moments on plutonium are the spins alone, without the orbital moments that spin–orbit coupling brings. The real moments on plutonium, and their order, may be quite different, or they may vanish.", "The magnetic order is undecided, since the lowest states are too close to rank with confidence.", "The gap depends on the order: in r²SCAN+rVV10 and on the same k-points, another state, with opposed spins and no net moment, has a gap that is 0.20 eV wider."]}, "run_times": {"this_property": ["HSE06 single point with band energies, 2 runs (12 atoms, 3×3×3 k-mesh, bands at 5 k-points, spin-polarised): 4.7 to 7.6 min each on 16 vCPUs (Intel Xeon).", "PBEsol+U single point, 2 runs (12 atoms, 8 k-points, spin-polarised): 20 to 26 s each on 4 vCPUs (Intel Xeon).", "PBEsol+U search for the lowest filling of the orbitals (12 atoms, 8 k-points, spin-polarised, light settings): 40 s on 4 vCPUs (Intel Xeon).", "r²SCAN+rVV10 single point with independent-particle optics, 2 runs (12 atoms, 150 k-points, spin-polarised): 2.3 min (1 k-point for the optics, 55 empty bands) and 15 min (95 empty bands, k·p interpolation between the k-points) on 16 vCPUs (Intel Xeon).", "Together these used 7.9 vCPU-hours."]}}